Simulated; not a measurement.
{"formula": "NiTiTaO6", "space_group": "P4_2nm", "property": "electronic permittivity and Born charges", "method": {"name": "HSE06 perturbation theory, with the ions held, on the structure from r²SCAN+U (U = 2.4 eV on Ni and 1.4 eV on Ti), in its magnetic order and averaged over that order's domains", "program": "dft", "known_error": "In our tests of HSE06 on 15 magnetic insulators, beside four in which it gave no value or didn't finish, the electronic permittivity was typically 6% from the measured one, and no crystal's mean error was much over 10%, except in two compounds of Eu, whose values were 20 and 51% too high."}, "notes": ["The indices and the reflectance, at normal incidence, hold well below the gap and above the vibrations, and the polarisability is by Clausius and Mossotti's relation. A single permittivity is a mean over directions, and the single index and the reflectance follow from the mean electronic permittivity. The principal indices are listed lowest first, and the birefringence is their spread.", "Tensors have x along a and y in the plane of a and b, and a Born tensor is that of the atom at its site's listed position, with a row for each direction of the field. An element's sites are numbered in the structure's order.", "The structure's stability wasn't tested in HSE06.", "The values leave out spin–orbit coupling.", "The remaining notes are on the crystal's structure and ground state.", "In our tests on oxides, the gap in r²SCAN with a U missed measured ones by 0.5 eV on average, and was about as often too wide as too narrow.", "r²SCAN+U can choose the wrong magnetic order, or give one to a crystal that really has none."], "caution": "Some of these results are doubtful; see the notes after them.", "structure": {"cell": {"a": 4.649, "c": 8.836}, "sites": [["Ni", "2a", 0, 0, 0], ["Ti", "2a", 0, 0, 0.3337], ["Ta", "2a", 0, 0, 0.665], ["O", "4c", 0.1916, 0.1916, 0.4976], ["O", "4c", 0.1923, 0.1923, 0.1641], ["O", "4c", 0.195, 0.195, 0.8359]], "relaxed_in": "r²SCAN+U (U = 2.4 eV on Ni and 1.4 eV on Ti)", "starting_structure": "a calculated one from the Alexandria database"}, "values": {"electronic_permittivity": 6.16, "refractive_index": 2.48, "principal_refractive_indices": [2.35, 2.35, 2.723], "birefringence": 0.373, "reflectance_below_the_gap": 0.181, "electronic_polarisability_Å3_per_formula_unit": 14.4, "electronic_permittivity_tensor": [[5.52, 0, 0], [0, 5.52, 0], [0, 0, 7.42]], "born_charges_e": [{"site": "Ni", "mean": 2.88, "tensor": [[2.58, -0.48, 0], [-0.48, 2.58, 0], [0, 0, 3.49]]}, {"site": "Ti", "mean": 6.11, "tensor": [[5.44, -1.21, 0], [-1.21, 5.44, 0], [0, 0, 7.45]]}, {"site": "Ta", "mean": 7.35, "tensor": [[6.58, -1.53, 0], [-1.53, 6.58, 0], [0, 0, 8.89]]}, {"site": "O1", "mean": -2.72, "tensor": [[-2.15, -0.93, 0.05], [-0.93, -2.15, 0.05], [0.06, 0.06, -3.87]]}, {"site": "O2", "mean": -2.76, "tensor": [[-2.67, -1.52, 0.15], [-1.52, -2.67, 0.15], [0.17, 0.17, -2.94]]}, {"site": "O3", "mean": -2.68, "tensor": [[-2.47, -1.32, -0.22], [-1.32, -2.47, -0.22], [-0.27, -0.27, -3.11]]}]}, "ground_state": {"method": "r²SCAN+U", "program": "dft", "energy_above_hull_meV_per_atom": 75, "magnetic_order": "antiferromagnetic"}, "notes_on_the_results": {"notes": ["Where the gap without exact exchange is narrow or closed, as it is here, HSE06's electronic permittivity can be far off."]}, "run_times": {"this_property": ["HSE06 single point (36 atoms, 24 k-points, spin-polarised): 71 min on 16 vCPUs (Intel Xeon).", "HSE06 DFPT permittivity and Born charges with their ground state (36 atoms, 24 k-points, further k-points of its own for the field's response, spin-polarised): 49 min on 32 vCPUs (Intel Xeon).", "Together these used 45 vCPU-hours."]}}